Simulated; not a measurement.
{"formula": "WMoSe2S2", "space_group": "P-6m2", "property": "orbital make-up of the electronic states", "method": {"name": "r²SCAN+rVV10, with Löwdin's projections of the states", "program": "our DFT code", "known_error": "In our tests on 61 crystals, our DFT code and VASP agreed within 0.05 eV on a centre and 1 point on a share nine times in ten, but another choice of orbitals often changes a share by 10 to 60% of itself, and typically moves a centre by 0.1 eV, or by 0.3 for an early metal's d and 0.7 for a metal's p."}, "notes": ["Our DFT code projects the states on free atoms' orbitals, made orthogonal by Löwdin's method, and our own script averages over energy, so counts and shares are approximate.", "A shell's centre is the mean energy of the middle 80% of its filled states, over all its element's atoms, and its marks are the means around their 10% and 90% points. Its count includes its share of the bonds, so a formally empty shell has one too.", "Energies are from the valence-band top, and states are counted down to −17 eV. A shell may have gaps between its marks, so its centre is a mean and needn't be a level. Weight in a distant band can pull a mark far out, and the centre too.", "The shares of the highest filled and the lowest empty state are means over any states that are degenerate with them. Those within 0.3 eV can differ, since a flatter band nearby can outweigh that state.", "The rest of the states lies in shells that aren't named, such as most elements' outer s, or in no orbital, as between the atoms. Most metals' empty p shells aren't projected on, so their neighbours' counts and shares take in part of that weight.", "These states are calculated without spin–orbit coupling, which would split Se 4p and W 5d.", "The remaining notes are on the crystal's structure and ground state.", "With spin–orbit coupling a gap in r²SCAN+rVV10 is usually too narrow, so it needn't be nearer the real one than the gap without."], "caution": "The crystal's structure or ground state is in some doubt; see the notes after the results.", "structure": {"cell": {"a": 3.236, "c": 12.781}, "sites": [["W", "1a", 0, 0, 0], ["Mo", "1d", "1/3", "2/3", 0.5], ["Se", "2h", "1/3", "2/3", 0.1321], ["S", "2g", 0, 0, 0.3798]], "relaxed_in": "r²SCAN+rVV10", "starting_structure": "a calculated one from the Alexandria database"}, "values": {"filled_shells": {"W 5d": {"electrons_per_atom": 5.0, "centre_eV": -3.03, "lower_mark_eV": null, "upper_mark_eV": -0.7}, "Mo 4d": {"electrons_per_atom": 5.1, "centre_eV": -3.84, "lower_mark_eV": null, "upper_mark_eV": -1.4}, "Se 4p": {"electrons_per_atom": 4.2, "centre_eV": -3.57, "lower_mark_eV": -6.1, "upper_mark_eV": -1.2}, "S 3p": {"electrons_per_atom": 4.3, "centre_eV": -4.13, "lower_mark_eV": -6.3, "upper_mark_eV": -2.0}}, "shares_within_0.3_eV_of_the_valence_band_top_percent": {"W 5d": 61, "Se 4p": 19, "Mo 4d": 9, "S 3p": 6, "the rest": 5}, "shares_within_0.3_eV_of_the_conduction_band_bottom_percent": {"Mo 4d": 81, "S 3p": 13, "the rest": 6}, "shares_of_the_highest_filled_state_percent": {"W 5d": 37, "Mo 4d": 26, "S 3p": 16, "Se 4p": 15, "the rest": 7}, "shares_of_the_lowest_empty_state_percent": {"Mo 4d": 82, "S 3p": 11, "the rest": 7}}, "ground_state": {"method": "r²SCAN+rVV10", "program": "our DFT code", "energy_above_hull_meV_per_atom": 44, "magnetic_order": "none"}, "notes_on_the_results": {"notes": ["Part of W 5d lies far down, among the s bands, which pull its lower mark down to −8.2 eV, so that isn't given as a value.", "Part of Mo 4d lies far down, among the s bands, which pull its lower mark down to −8.9 eV, so that isn't given as a value.", "The remaining notes are on the crystal's structure and ground state.", "Another structure of this formula, one from the Materials Project in space group P3m1, lies 13 meV per atom below the crystal.", "At its size, the gap in r²SCAN+rVV10 is typically 20 to 40% too narrow, by our tests, and can be under half the real one."]}, "run_times": {"this_property": ["Our DFT code, r²SCAN+rVV10 single point with density of states (6 atoms, 300 k-points, 2,000-point k-mesh for the density of states): 7 s on 16 vCPUs (AMD EPYC)."]}}